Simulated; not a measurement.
{"formula": "BiGaIr2S6", "space_group": "P2_1/m", "property": "point defect", "of": {"defect": "S vacancy", "site": ["S", "2e", 0.0499, 0.25, 0.7963]}, "method": {"name": "DD-RSH-CAM supercell at one k-point, with the atoms held where r²SCAN left them after a search in PBEsol, and corrected for its size", "program": "VASP 6.6.1, with our DFT code for the band gap and the permittivities, and pydefect 0.10.1 for the correction", "known_error": "Seven anion vacancies' levels were 0.2 eV from measured ones on average."}, "caution": "Some of these results are doubtful; see the notes after them.", "structure": {"cell": {"a": 10.56, "b": 3.683, "c": 11.565, "beta": 116.24}, "sites": [["Bi", "2e", 0.0995, 0.25, 0.372], ["Ga", "2e", 0.6623, 0.25, 0.9211], ["Ir", "2e", 0.2516, 0.25, 0.7526], ["Ir", "2e", 0.4572, 0.25, 0.3532], ["S", "2e", 0.0499, 0.25, 0.7963], ["S", "2e", 0.2537, 0.25, 0.1446], ["S", "2e", 0.4587, 0.25, 0.7228], ["S", "2e", 0.6322, 0.25, 0.5699], ["S", "2e", 0.6399, 0.25, 0.107], ["S", "2e", 0.8554, 0.25, 0.3917]], "relaxed_in": "r²SCAN", "starting_structure": "a calculated one from the Open Quantum Materials Database"}, "values": {"host_band_gap_eV": 1.76, "stable_charges": [1, 0, -2], "further_charges_may_be_stable": true, "transition_levels": [{"charges": "+1/0", "above_valence_band_eV": 0.2, "below_conduction_band_eV": 1.55}, {"charges": "0/-2", "above_valence_band_eV": 1.0, "below_conduction_band_eV": 0.75}]}, "ground_state": {"method": "r²SCAN", "program": "our DFT code", "energy_above_hull_meV_per_atom": 28, "magnetic_order": "none"}, "notes_on_the_results": {"notes": ["Charges from +2 to −4 were calculated, in a supercell of 60 atoms whose images lie 10.6 Å apart. There, at one mean-value k-point, away from Γ, VASP relaxed 22 defect structures with PBEsol, and then, with r²SCAN, the best at each charge that the defect held. A relaxation stops, often at its first step in the second functional, once it is predicted to gain under 4 meV more in the first or 8 meV in the second, and that gain is counted. One that runs out of steps may have up to 50 meV left. The size correction (after Kumagai and Oba) uses a static permittivity of 13 to 26 by axis. Of three sites it is on the one that is lowest at a charge of +2, by 1.07 and 1.74 eV in PBEsol. Its other charges were started only there, and on another site its levels may differ. Of the six sites that S has, only three were calculated.", "VASP then ran DD-RSH-CAM on five of the defect's structures and on the perfect cell, with the atoms held. Those are the states that were stable in r²SCAN or might become so, and the hybrid hasn't tested any other charge. The valence-band top is the perfect cell's highest level, moved by r²SCAN's step from its k-point to the true top, and the gap of 1.8 eV is DD-RSH-CAM's by our DFT code. These values leave out spin–orbit coupling, which narrows the ground state's gap by 0.07 eV. DD-RSH-CAM's share of exact exchange falls from 100% at short range to 9% at long range, which is the inverse of the crystal's electronic permittivity, and is half way between at 0.4 Å. Where a band edge is made of d levels whose shell isn't full, DD-RSH-CAM's gap can be far too wide: by 1 to 3 eV in the monoxides from MnO to NiO (Liu et al., 2020, J. Phys.: Condens. Matter 32, 015502). In our tests it is 0.7 eV too wide in TiO₂, whose shell is empty, and in LiCoO₂, whose cobalt has no moment, it is 6.5 eV where HSE06 gives 4.2.", "The study in r²SCAN has these doubts. A charge more negative than −2 would be unusual for this defect, and isn't counted. Its last electrons may be trapped on the host's atoms beside it. The charge +1 would be stable if its energy weren't taken to move with the valence-band top from r²SCAN to HSE06. In our runs HSE06 gave about two thirds of such defects a positive charge, so any level near that band may be wrong, and +1 may be stable. Whether a charge more negative than −2 is stable isn't known, since that turns on an energy that this method can't give. The hybrid ran only on its structures, so a level beside a charge of −3 isn't settled here either.", "As the Fermi level rises through the gap, the defect's charge goes from +1 to 0, then −2. (+1/0) lies 0.20 eV above the valence-band top and 1.55 eV below the conduction-band bottom. (0/−2) lies 1.00 eV above the valence-band top and 0.75 eV below the conduction-band bottom. It takes more than one electron at once (negative U), and there the charge −1 lies 0.18 eV higher.", "Counting from the valence-band top, the study from r²SCAN's energies, in HSE06's gap of 1.6 eV, has (0/−2) at 0.90 eV; (−2/−3) at 1.64 eV. That puts (0/−2) 0.75 eV and (−2/−3) 0.00 eV below HSE06's conduction-band bottom. Not all of that study's levels are settled.", "At a charge of +1, with one unpaired electron and 45% of the atoms' spin on one Ir and one Bi, one Bi atom nearby moves 1.0 Å towards the site, and then has 2 S at 2.59 to 2.69 Å and 1 Ir at 2.93 Å. At a charge of 0, one Bi atom nearby moves 1.0 Å towards the site, and then has 2 S at 2.59 to 2.70 Å and 1 Ir at 2.91 Å. At a charge of −2, one Bi atom nearby moves 2.2 Å, into the empty site, and then has 1 Ir at 2.75 Å, 2 S at 2.90 to 2.99 Å and 1 Bi at 3.04 Å.", "At a charge of −2 it has in effect become Bi on S's site beside a vacancy of Bi. No barrier to that change was calculated, so a plain vacancy may persist, with other levels. Only the nearest neighbours are listed, so longer bonds may be left out.", "The remaining notes are on the crystal's structure and ground state.", "Spin–orbit coupling narrows the gap in r²SCAN little, if at all. In our tests on such compounds of Pb, Bi or Po, that gap was typically 20 to 30% narrower than HSE06's, which may itself be too wide."]}, "run_times": {"this_property": ["Our DFT code, r²SCAN DFPT permittivity and Born charges with their ground state (20 atoms, 70 k-points, further k-points of its own for the field's response): 2.6 min on 16 vCPUs (AMD EPYC).", "Our DFT code, RPA@r²SCAN dielectric matrix at one q-point with its ground state (20 atoms, 3 k-points, 1,683 empty bands, 150 eV screening cutoff): 69 s on 16 vCPUs (AMD EPYC).", "Our DFT code, DD-RSH-CAM single point (20 atoms, 48 k-points): 2.6 min on 32 vCPUs (AMD EPYC).", "Our DFT code, DD-RSH-CAM's screened stand-in single point with band energies (20 atoms, 48 k-points, bands at 4 k-points): 3.7 min on 32 vCPUs (AMD EPYC).", "Our DFT code, r²SCAN single point (20 atoms, 24 k-points): 22 s on 4 vCPUs (AMD EPYC).", "Our DFT code, r²SCAN single point (20 atoms, 100 k-points): 16 s on 16 vCPUs (AMD EPYC).", "Our DFT code, HSE06 single point with band energies (20 atoms, 48 k-points, bands at 4 k-points): 3.1 min on 32 vCPUs (AMD EPYC).", "Our DFT code, r²SCAN single point with band energies (20 atoms, 70 k-points, bands at 4 k-points): 10 s on 16 vCPUs (AMD EPYC).", "Our DFT code, r²SCAN DFPT Γ-point phonons, permittivity and Born charges with their ground state (20 atoms, 70 k-points, further k-points of its own for the field's response): 3.5 min on 16 vCPUs (AMD EPYC).", "pydefect, finite-size charge corrections, 27 runs: 2 to 3 s each on 4 vCPUs, summing to 71 s.", "Its runs, timed or not, include those on the perfect crystal, and the semilocal search for the defect's structures."]}}